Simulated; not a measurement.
{"step": "CH3NC(CH3)O* → CH3NC(CH2)O* + H*", "face": "Ru(10-11)", "about": "Part of a network of reactions for the thermal atomic layer deposition of Ru on itself. The slab was cut from the crystal at rev-vdW-DF2's lattice (a = 2.711, c = 4.276 Å), and is 6.5 Å thick, with its lowest 50% of atoms held. In rev-vdW-DF2 its surface energy is 10% above that of the lowest face that was tried, (0001). In rev-vdW-DF2's tests of this slab with Cl, CO and an adatom, a finer k-mesh than the energies' moved an energy of adsorption by up to 0.02 eV (1.0%), a wider cell (where the site was the same) by 0.008 eV (0.4%), and more held layers by 0.09 eV (4.8%), where the percentages are of those energies' mean size.", "method": "Plane-wave PAW DFT in our DFT code. rev-vdW-DF2 made the structures and vibrations, from starts that learned potentials proposed, and r²SCAN+rVV10, optB88-vdW and RPBE are single points on those structures. optB88-vdW is close kin to rev-vdW-DF2, so their agreement shows little, and RPBE has no dispersion, so it binds large fragments too weakly. A star marks what is adsorbed. Each fragment is alone in its cell on a clean face, where a film that grows is crowded and rough. Energies are electronic, with no zero-point energy unless they say so. The slab is Ru56, with its lowest 28 atoms held, in a cell of 0.93 nm² by 25 Å, with a dipole correction. Its k-mesh is 2×2 shifted for structures and 3×3 for energies, which are extrapolated from a Gaussian smearing of 0.2 eV. Each energy had a search for lower electronic states. rev-vdW-DF2's also tested for a magnet, and the other methods have spin only where it found one. Wavenumbers are with the slab held still, so by the reduced mass the stretch of a bond to one of its atoms is too low, by up to about half where that atom is much the lighter. Reactants and products are each at their lowest found, and apart, from runs that aren't among those timed here. Atoms count as bonded within 1.22 times the sum of their covalent radii plus 0.1 Å, and hollows of different stacking aren't told apart.", "search": "The learned potential PET-MAD began 18 scans and 40 guesses with the bonds half made, and refined the lowest, which it also tried at 24 other places. Another learned potential climbed from 32 copies of the lowest tops. DFT tried 3 of the lowest paths, and a lower one may exist. Moves between sites and conformers are taken to be faster than the step. One calculator jumped between all these structures, which is the likely cause of any warning on its trajectory's energy.", "known_errors": ["Against 15 barriers of small molecules on Ru, Rh, Ir and NiAl, derived from measurements (three are those of functionals that match molecular beams, one of them RPBE), the mean absolute error was 0.41 eV (46% of the mean size) in rev-vdW-DF2, 0.50 (55%) in r²SCAN+rVV10, 0.35 (39%) in optB88-vdW and 0.16 (18%) in RPBE. On average rev-vdW-DF2 put the 7 from the gas 0.56 eV (77%) too low, the 5 splittings on the surface 0.29 eV (31%) too low and the 3 recombinations 0.28 eV (22%) too high. In rev-vdW-DF2, 29 differences between them of over 0.2 eV (0.87 on average) were 58% off, and 86% had the right sign. So rev-vdW-DF2 missed our pass mark (0.2 eV and 25%, with differences under 50% off and 85% right in sign). RPBE met it. Trends between faces are barely tested. No measured case had a halogen, a precursor or a large ligand, or was on Mo or a silicide.", "A random 162 steps were searched again on PET-MAD alone, about three times as hard and from another seed. In rev-vdW-DF2 its top was over 0.1 eV lower (about 14% of a typical barrier) in 24, and that much higher in 11. Only 10 of the lower ones were converged saddles that lead to the products, and those were at most 0.5 eV lower.", "As a test of the program alone, VASP made r²SCAN+rVV10 single points on the same structures for 1099 steps of smaller fragments without spin. Its barriers differed from our DFT code's by a mean 0.004 eV (0.6% of their mean size), and by at most 0.03."], "outcome": "The top is a saddle that was converged on DFT's forces, with a negative curvature along its mode. DFT relaxations from its two sides gave the structures before and after it. Those could stop at 0.05 eV/Å, so either may be a shelf and no true minimum.", "top_above_the_reactants_eV": {"rev-vdW-DF2": 0.53, "r²SCAN+rVV10": 0.57, "optB88-vdW": 0.62, "RPBE": 0.61, "range": "0.09 eV, 15% of their mean size (0.09 eV without RPBE)"}, "reaction_energy_eV": {"rev-vdW-DF2": -0.26, "r²SCAN+rVV10": -0.32, "optB88-vdW": -0.17, "RPBE": -0.13, "range": "0.19 eV, 86% of their mean size (0.15 eV without RPBE)", "signs": "agree"}, "rates": {"about": "By transition-state theory, at kT/h over the highest in free energy of the top and the two sides, with no tunnelling, diffusion or count of equivalent paths. Where two fragments meet, a constant is per site, and is to be multiplied by both coverages. The adsorbate's atoms vibrate harmonically on a rigid slab, with imaginary modes and those under 50 cm⁻¹ raised to that, which understates the entropy of what is loosely bound.", "°C": [200, 300, 400], "forward": {"rev-vdW-DF2_zero_point_change_to_the_top_eV": -0.15, "rev-vdW-DF2_prefactor_over_the_top_at_300_°C_per_s": "3.5e+12", "log10_rate_constant_per_s": {"rev-vdW-DF2": [8.4, 9.2, 9.7], "r²SCAN+rVV10": [8.0, 8.8, 9.4], "optB88-vdW": [7.5, 8.4, 9.1], "RPBE": [7.6, 8.5, 9.1], "range": [0.9, 0.8, 0.6], "range_without_RPBE": [0.9, 0.8, 0.6]}}, "backward": {"rev-vdW-DF2_zero_point_change_to_the_top_eV": 0.01, "rev-vdW-DF2_prefactor_over_the_top_at_300_°C_per_s": "8.6e+12", "log10_rate_constant_per_s": {"rev-vdW-DF2": [4.3, 5.8, 6.9], "r²SCAN+rVV10": [3.3, 5.0, 6.2], "optB88-vdW": [4.4, 6.0, 7.0], "RPBE": [4.9, 6.3, 7.4], "range": [1.6, 1.3, 1.2], "range_without_RPBE": [1.1, 1.0, 0.8]}}}, "in_rev-vdW-DF2": {"apart": {"CH3NC(CH3)O*": "N to 2 Ru; C to 1 Ru; O to 2 Ru", "CH3NC(CH2)O*": "C to 1 Ru; C to 2 Ru; O to 1 Ru; N to 2 Ru", "H*": "H to 3 Ru"}, "along_the_path": {"before": {"eV_against_the_top_on_the_structures_mesh": -0.18, "parting_C7–H10_Å": 1.17, "bonded": "N to 2 Ru; C to 2 Ru; C to 1 Ru; H to 1 Ru; O to 1 Ru"}, "top": {"eV_against_the_top_on_the_structures_mesh": 0.0, "parting_C7–H10_Å": 1.52, "bonded": "N to 2 Ru; C to 2 Ru; C to 1 Ru; H to 1 Ru; O to 1 Ru"}, "after": {"eV_against_the_top_on_the_structures_mesh": -0.57, "parting_C7–H10_Å": 2.5, "bonded": "N to 2 Ru; C to 2 Ru; C to 1 Ru; H to 3 Ru; O to 1 Ru"}}, "at_the_top": {"bonds_to_the_slab_Å": {"N5–Ru(s)": [2.08, 2.12], "C6–Ru(s)": [2.28, 2.49], "C7–Ru(s)": [2.25], "H10–Ru(s)": [1.68], "O11–Ru(s)": [2.05]}, "own_bonds_Å": {"C1–N5": 1.48, "N5–C6": 1.46, "C6–C7": 1.46, "C6–O11": 1.33}, "bader_charge_e": -0.8, "bader_charges_e": {"C1": 0.3, "N5": -0.96, "C6": 0.82, "C7": -0.09, "O11": -1.03}, "work_function_eV": {"clean": 5.2, "with_it": 4.42}, "d_band_centre_of_the_bonded_atoms_when_clean_eV": -1.38, "largest_move_of_a_slab_atom_Å": 0.14, "wavenumbers_cm-1": "879i 129 138 146 215 244 267 313 319 371 429 504 574 676 776 865 977 1014 1066 1078 1122 1163 1248 1376 1393 1422 1425 1820 2908 2970 3002 3018 3087", "structure_Å": "C1 0.00 0.00 2.71; H2 0.92 0.34 3.22; H3 0.10 -1.06 2.45; H4 -0.86 0.13 3.38; N5 -0.19 0.78 1.47; C6 -0.22 2.22 1.71; C7 -1.38 2.82 2.36; H8 -2.08 2.13 2.84; H9 -1.15 3.71 2.96; H10 -2.44 3.51 1.53; O11 0.97 2.82 1.77; Ru(s) 0.98 0.34 -0.24; Ru(s) -1.67 0.29 0.09; Ru(s) 1.04 3.05 -0.26; Ru(s) -1.63 3.06 0.14"}}, "run_times": ["a search for a fragment's poses with the learned potential PET-MAD (67 atoms): 586 s on 16 vCPUs (AMD EPYC).", "a search for a step's saddles with the learned potential PET-MAD (67 atoms): 350 s on 16 vCPUs (AMD EPYC).", "rev-vdW-DF2 search for a saddle and its ends in our DFT code, with the learned potential PET-MAD choosing the steps (67 atoms): 2,032 s on 16 vCPUs (Intel Xeon).", "rev-vdW-DF2 relaxation of a slab in our DFT code (56 atoms): 27 s on 16 vCPUs (AMD EPYC).", "rev-vdW-DF2 single point on a slab in our DFT code, with a search for lower electronic states, 3 runs (56 to 67 atoms): 19 to 386 s each on 16 vCPUs (AMD EPYC).", "r²SCAN+rVV10 single point on a slab in our DFT code, with a search for lower electronic states, 2 runs (56 to 67 atoms): 107 to 113 s each on 16 vCPUs (AMD EPYC).", "optB88-vdW single point on a slab in our DFT code, with a search for lower electronic states, 2 runs (56 to 67 atoms): 57 to 68 s each on 16 vCPUs (AMD EPYC, Intel Xeon).", "RPBE single point on a slab in our DFT code, with a search for lower electronic states, 2 runs (56 to 67 atoms): 29 to 36 s each on 16 vCPUs (AMD EPYC).", "searches for saddles and their ends with a learned potential, and not DFT (67 atoms): 14 s on one shared H100.", "rev-vdW-DF2 force constants of an adsorbate by finite differences in our DFT code, 2 runs (67 atoms): 463 to 619 s each on 16 vCPUs (AMD EPYC)."]}